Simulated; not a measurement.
{"formula": "Cu2AuPS4", "space_group": "I-42m", "property": "phonon spectrum", "method": {"name": "harmonic phonons by finite displacements in r²SCAN", "program": "Our DFT code for the forces and phonopy 4.13 for the interpolation, with our own scripts for the force constants and sums", "known_error": "In our tests of r²SCAN, 11 of 136 crystals with a measured structure had an imaginary mode, and in 7 crystals whose lowest mode was at 20i to 73i cm⁻¹, VASP's lay within 9 cm⁻¹ of it."}, "notes": ["The LO–TO splitting is from Born charges and ε∞ found by perturbation theory in our DFT code with r²SCAN.", "The optical frequencies at Γ are without the shift of the longitudinal modes.", "The zone's boundary is listed only where a wave doubles the cell.", "A negative frequency is an imaginary one.", "Wavevectors q are in the reciprocal axes of the conventional cell.", "The values leave out spin–orbit coupling.", "The remaining notes are on the crystal's structure and ground state.", "r²SCAN puts Cu's and Ag's filled d levels too high, so such a compound's gap is typically 0.6 to 1.1 eV too narrow, and can close."], "caution": "Some of these results are doubtful; see the notes after them.", "values": {"has_imaginary_modes": null, "highest_frequency_cm-1": 488, "optical_frequencies_at_gamma_cm-1": [-6, -6, 26, 77, 112, 112, 149, 149, 162, 250, 250, 264, 277, 286, 286, 290, 306, 368, 451, 451, 464], "highest_longitudinal_frequency_at_gamma_cm-1": 485, "frequencies_at_zone_boundary_cm-1": {"q = (0, 0, 1)": [16, 20, 20, 65, 65, 69, 108, 108, 119, 175, 175, 176, 237, 237, 248, 271, 277, 280, 280, 312, 365, 468, 468, 488], "q = (1/2, 0, 1/2)": [16, 22, 28, 66, 72, 82, 92, 104, 114, 139, 177, 193, 214, 246, 263, 267, 277, 296, 298, 299, 361, 460, 461, 486], "q = (1/2, 1/2, 0)": [22, 25, 25, 50, 68, 75, 94, 100, 123, 171, 178, 189, 219, 240, 240, 243, 278, 299, 301, 321, 366, 463, 479, 487]}, "dispersion_cm-1": {"(ζ, 0, 0)": {"ζ = 0": [-6, 0, 0, 0, 11, 26, 77, 112, 113, 149, 156, 162, 250, 250, 264, 277, 286, 288, 290, 306, 368, 451, 464, 478], "ζ = 1/6*": [-16, 15, 21, 31, 46, 48, 77, 110, 112, 147, 161, 168, 232, 249, 271, 275, 281, 292, 293, 305, 367, 452, 464, 479], "ζ = 1/4*": [-15, 19, 23, 45, 61, 68, 78, 106, 110, 144, 166, 174, 222, 248, 267, 276, 280, 292, 296, 304, 365, 453, 463, 481], "ζ = 1/2*": [14, 27, 28, 66, 75, 82, 95, 101, 111, 138, 182, 187, 214, 247, 261, 267, 281, 293, 296, 300, 360, 459, 466, 483], "ζ = 3/4*": [11, 26, 27, 66, 70, 70, 105, 107, 118, 153, 180, 191, 220, 241, 264, 268, 273, 285, 291, 306, 361, 465, 475, 479], "ζ = 1": [16, 20, 20, 65, 65, 69, 108, 108, 119, 175, 175, 176, 237, 237, 248, 271, 277, 280, 280, 312, 365, 468, 468, 488]}, "(ζ, ζ, 0)": {"ζ = 0": [-6, 0, 0, 0, 11, 26, 77, 112, 113, 149, 156, 162, 250, 250, 264, 277, 286, 288, 290, 306, 368, 451, 464, 478], "ζ = 1/12*": [-9, 3, 18, 21, 34, 41, 77, 110, 113, 151, 154, 166, 240, 248, 273, 273, 284, 289, 293, 306, 367, 453, 464, 477], "ζ = 1/8*": [-7, 7, 22, 27, 47, 57, 77, 108, 112, 153, 154, 169, 233, 245, 270, 278, 281, 290, 294, 306, 367, 455, 463, 477], "ζ = 1/4*": [16, 18, 22, 45, 76, 79, 93, 95, 111, 159, 163, 181, 219, 233, 259, 269, 286, 291, 296, 313, 366, 463, 465, 477], "ζ = 3/8*": [20, 23, 26, 52, 72, 80, 92, 102, 118, 168, 174, 189, 222, 223, 248, 256, 280, 295, 300, 319, 366, 464, 475, 483], "ζ = 1/2": [22, 25, 25, 50, 68, 75, 94, 100, 123, 171, 178, 189, 219, 240, 240, 243, 278, 299, 301, 321, 366, 463, 479, 487]}, "(0, 0, ζ)": {"ζ = 0": [-6, -6, 0, 0, 0, 26, 77, 112, 112, 149, 149, 168, 250, 250, 265, 277, 286, 286, 290, 306, 368, 451, 451, 485], "ζ = 1/6*": [-12, -12, 18, 21, 21, 36, 77, 112, 112, 151, 151, 168, 249, 249, 264, 277, 286, 286, 290, 306, 368, 452, 452, 485], "ζ = 1/4*": [-11, -11, 19, 28, 28, 48, 76, 112, 112, 153, 153, 168, 249, 249, 262, 276, 285, 285, 289, 307, 367, 454, 454, 486], "ζ = 1/2*": [9, 9, 19, 48, 48, 73, 85, 110, 110, 161, 161, 170, 245, 245, 256, 274, 283, 283, 286, 309, 366, 460, 460, 487], "ζ = 3/4*": [17, 17, 17, 60, 60, 71, 108, 108, 111, 171, 171, 174, 240, 240, 250, 272, 280, 281, 281, 311, 365, 465, 465, 487], "ζ = 1": [16, 20, 20, 65, 65, 69, 108, 108, 119, 175, 175, 176, 237, 237, 248, 271, 277, 280, 280, 312, 365, 468, 468, 488]}}, "density_of_states": {"bin_width_cm-1": 25, "percent_of_modes": [9, 5, 9, 6, 9, 1, 5, 6, 4, 6, 8, 11, 5, 0, 4, 0, 0, 0, 8, 5], "percent_imaginary": 0.4}, "mean_frequency_cm-1": null, "zero_point_energy_meV_per_atom": null, "vibrational_entropy_J_per_K_mol_atoms": null, "isochoric_heat_capacity_J_per_K_mol_atoms": null}, "structure": {"cell": {"a": 5.42, "c": 9.953}, "sites": [["Cu", "4d", 0, 0.5, 0.25], ["Au", "2a", 0, 0, 0], ["P", "2b", 0, 0, 0.5], ["S", "8i", 0.2173, 0.2173, 0.3738]], "relaxed_in": "r²SCAN", "starting_structure": "a calculated one from the Alexandria database"}, "ground_state": {"method": "r²SCAN", "program": "our DFT code", "energy_above_hull_meV_per_atom": 59, "magnetic_order": "none"}, "notes_on_the_results": {"notes": ["The force constants are from frozen waves at 4 distinct wavevectors, on a superlattice that is at least 10 Å across. One more wave was calculated, where the interpolation was imaginary.", "It isn't settled whether any mode is imaginary. The lowest calculated mode is 6i cm⁻¹ at Γ. That mode's stiffness is within the calculation's noise of zero. It has 49% of its kinetic energy on Au, 34% on Cu and 16% on S, and moves the atoms mostly perpendicular to c.", "The sums over the modes don't count as values, since they need every mode to be real, which is in doubt. With every imaginary mode, which is 0.4% of all, taken as a real one of the same size, the sums over the zone give a mean frequency of 209 cm⁻¹, a zero-point energy of 38.9 meV per atom, and at 298 K an entropy of 34.8 and a heat capacity of 22.3 J/(K·mol of atoms). The lowest gap in the spectrum runs from 123 to 138 cm⁻¹.", "The dispersion's lines are in the reciprocal axes of the conventional cell, and run from Γ up to the wave that doubles the primitive cell. A point with * is interpolated, which is least sure for the lowest branches, and can make a real mode imaginary. At ζ = 0 the longitudinal modes have their shift for that direction. A mode with * that lies below the lowest calculated one may be the interpolation's own error. Here the interpolation may well make the lowest modes too soft."]}, "run_times": {"this_property": ["Our DFT code, r²SCAN single point, 12 runs (8 atoms): from 13 s to 28 s (both of those: 6×6×6 k-mesh) on 4 vCPUs (AMD EPYC), summing to 5.0 min.", "Our DFT code, r²SCAN single point, 36 runs: from 13 s (16 atoms, 108 k-points) to 39 s (40 atoms, 36 k-points) on 16 vCPUs (AMD EPYC), summing to 13 min.", "Our DFT code, r²SCAN DFPT permittivity and Born charges with their ground state (8 atoms, 144 k-points, further k-points of its own for the field's response): 21 s on 16 vCPUs (AMD EPYC).", "phonopy, phonon spectrum and thermal properties from given force constants (8 atoms): 2 s on 4 vCPUs (AMD EPYC).", "phonopy, phonon density of states from given force constants (8 atoms): 2 s on 4 vCPUs (AMD EPYC).", "phonopy, phonon dispersion from given force constants (8 atoms): 2 s on 4 vCPUs (AMD EPYC).", "Together these used 3.9 vCPU-hours."]}}